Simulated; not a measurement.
{"formula": "Ag2ZnIn2", "space_group": "C2/c", "property": "optical response and colour of a metal", "method": {"name": "r²SCAN", "program": "our DFT code", "known_error": "In our tests on 21 metals, its reflectance near 633 nm missed the measured one by 4 percentage points in the median, but by 19 to 28 in copper, TiN and AuAl₂, and in an earlier test by 38 in VN."}, "notes": ["The spectrum is that of independent particles, without local fields or spin–orbit coupling. The free electrons' damping isn't calculated, but taken as 0.1 eV. The transitions between bands are smeared by 0.1 eV, and their lifetimes, which would smooth peaks and dips, are left out.", "A reflectance is a flat surface's at normal incidence, and the colour is that of its mirror reflection in daylight. They and ε are means over polarisations. The film is free-standing and has that mean ε, and the sunlight is AM1.5G. The sphere is far smaller than the wavelength, and a value for a range is a mean over photon energy.", "r²SCAN puts the filled d bands of Ag too high, so any transitions from them begin too low, in a true metal by some tenths of an eV.", "The lowest plasmon is taken as the first energy at which ε₁ rises through zero with an ε₂ under 2, or under 5 if that zero is sharp. The strongest peak of energy loss can lie far higher. Over 8 eV ε₁ often grazes zero, so the plasmon can be many eV wide, and another zero could have counted. Its energy hasn't been tested against measurement."], "caution": "The crystal's structure or ground state is in some doubt; see the notes after the results.", "structure": {"cell": {"a": 9.884, "b": 5.572, "c": 7.391, "beta": 104.32}, "sites": [["Ag", "8f", 0.1198, 0.1273, 0.4729], ["Zn", "4e", 0, 0.7543, 0.25], ["In", "8f", 0.1582, 0.3716, 0.1382]], "relaxed_in": "r²SCAN", "starting_structure": "a calculated one from the Alexandria database"}, "values": {"unscreened_plasma_energy_of_free_electrons_eV": 7.13, "least_unscreened_plasma_energy_over_polarisations_eV": 6.72, "polarisation_of_plasmon_and_onset": "in the direction in which the crystal conducts best", "lowest_plasmon_eV": 10.25, "interband_onset_eV": null, "reflectance_percent": {"450 nm": 81, "550 nm": 80, "633 nm": 82, "650 nm": 82}, "permittivity_at_633_nm": {"ε1": -28, "ε2": 20}, "interband_ε2": {"0.5 eV": 123, "0.75 eV": 80, "1 eV": 57, "1.25 eV": 42, "1.5 eV": 33, "2 eV": 18, "3 eV": 7.0, "5 eV": 1.9}, "plasmonic_quality_−ε1/ε2_at_633_nm": 1.4, "colour_CIELAB": {"L*": 92, "a*": 1, "b*": 0, "C*": 1}, "sunlight_absorbed_by_an_opaque_piece_percent": 17, "daylight_through_a_10_nm_film_percent": 17, "width_of_hyperbolic_range_eV": 0.0, "absorption_of_a_small_sphere_in_water_um2_per_um3": {"400 to 700 nm": 8.1, "700 to 1350 nm": 1.9}, "mean_interband_ε2_from_800_to_2500_nm": 62}, "ground_state": {"method": "r²SCAN", "program": "our DFT code", "energy_above_hull_meV_per_atom": 75, "magnetic_order": "none"}, "repeats": [{"of": "a metal's optical spectrum", "report": ["Where the record gives no value, any figure that this repeat has for it isn't a value either.", "Optical spectrum by independent particles, in VASP with r²SCAN, on the structure that r²SCAN relaxed in our DFT code, without local fields or spin–orbit coupling. It takes from our DFT code what the highest bands add to ε₁. The free electrons' damping isn't calculated, but taken as 0.1 eV. VASP smears the transitions by 0.25 eV, against 0.1 in our DFT code, so more of the lowest ones' absorption can show at 0.5 eV. VASP's usual k-meshes left some of the spectrum's values unsettled, so they are all from a denser run.", "The free electrons' plasma energy is 7.04 eV (7.9 nearly perpendicular to the bc plane, 6.6 at 6° from c and 6.6 along b). The plasmon is given for light polarised in the direction in which the crystal conducts best. With the other transitions, the lowest plasmon lies at 10.27 eV, where that polarisation's ε₁ rises through zero and ε₂, with the free electrons' part, is 1.1.", "The transitions between bands give a mean ε₂ of 136 at 0.5 eV, 60 at 1 eV, 19 at 2 eV, 7.1 at 3 eV and 1.9 at 5 eV. For light polarised in the direction in which the crystal conducts best, their ε₂ is already over 1 at 0.3 eV, the lowest energy that is looked at, so no onset is given. A clear window, in which it stays under 1 just above the plasmon, is looked for only where the plasmon lies under 5 eV.", "At 633 nm (1.96 eV) the mean ε is −28 + 21i, so that −ε₁/ε₂ is 1.3, and a flat surface reflects 81%, as a mean over polarisations. With the polarisation, the reflectance runs from 80 to 84%, a contrast of 4 points.", "It reflects 80% at 450 nm, 81% at 550 nm and 81% at 650 nm. In daylight that is a lightness L* of 92, with a* = 0 (red is positive and green negative) and b* = 0 (yellow is positive and blue negative), for a chroma of 1.", "An opaque piece absorbs 18% of sunlight (AM1.5G), and a free film 10 nm thick, with its ε averaged over directions, would pass 17% of daylight.", "A sphere of it in water, far smaller than the wavelength, has a cross-section for absorption, in μm² for each μm³, of 8.1 from 400 to 700 nm and 1.9 from 700 to 1350 nm, as means over photon energy. It has no strong, clear peak between 0.5 and 5 eV, but rises to 269 by 5 eV. The sphere's plasmon needs ε₁ near −3.5 and a small ε₂.", "From 800 to 2500 nm the transitions between bands give a mean ε₂ of 65. Within that range their ε₂ is 136 at 0.5 eV, 85 at 0.75 eV, 60 at 1 eV, 43 at 1.25 eV and 33 at 1.5 eV.", "Between 0.3 and 8 eV, ε₁ has opposite signs for two polarisations over no range that is 0.05 eV wide, so it isn't hyperbolic.", "These values are from the mean of the spectra on several k-meshes, whose plasma energies are 6.8, 7.1 and 7.2 eV."]}], "notes_on_the_results": {"notes": ["The free electrons' plasma energy is 7.13 eV (7.8 at 25° from a, 6.8 along b and 6.7 at 11° from c). The plasmon is given for light polarised in the direction in which the crystal conducts best. With the transitions between bands, the lowest plasmon lies at 10.25 eV, where that polarisation's ε₁ rises through zero and ε₂, with the free electrons' part, is 1.1.", "For light polarised in the direction in which the crystal conducts best, the ε₂ of the transitions between bands is already over 1 at 0.3 eV, the lowest energy that is looked at, so no onset is given. A clear window, in which it stays under 1 just above the plasmon, is looked for only where the plasmon lies under 5 eV.", "At 633 nm, depending on the polarisation, the reflectance runs from 81 to 85%, a contrast of 4 points.", "The absorption of a small sphere of it in water has no strong, clear peak between 0.5 and 5 eV, but rises to 272 μm² per μm³ by 5 eV. The sphere's plasmon needs ε₁ near −3.5 and a small ε₂.", "The remaining notes are on the crystal's structure and ground state.", "Started from a learned potential's guess instead, DFT relaxes the crystal into another form, with space group C2/c and 19.82 Å³ per atom, which is 8 meV per atom lower, and which the energy above the hull doesn't count."]}, "run_times": {"this_property": ["Our DFT code, r²SCAN single point with independent-particle optics (10 atoms, 300 k-points, 150-point k-mesh for the optics, 135 bands, k·p interpolation between the k-points): 3.3 min on 4 vCPUs (AMD EPYC)."]}}